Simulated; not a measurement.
{"formula": "AgV2O6", "space_group": "C2/c", "property": "band gap and magnetic moments under pressure", "method": {"name": "r²SCAN, from cells of slightly less and more volume with the shape and atoms relaxed, at 0 K", "program": "dft", "known_error": "In our tests of r²SCAN on nine mostly stiff crystals without moments, the gap's dE/d ln V was on average 1.0 eV from the measured one and its dE/dP 7 meV per GPa, though a soft crystal's error per GPa can be many times that, and those tests say nothing of a magnet's slopes."}, "notes": ["The remaining notes are on the crystal's structure and ground state.", "r²SCAN can choose the wrong magnetic order, or give one to a crystal that really has none."], "caution": "Some of these results are doubtful; see the notes after them.", "values": {"gap_slope_with_pressure_meV_per_GPa": -32.1, "gap_slope_with_log_volume_eV": 0.97, "least_direct_gap_slope_with_log_volume_eV": 0.07, "log_moment_slope_with_log_volume": -0.13, "hydrostatic_bulk_modulus_GPa": 30.3}, "structure": {"cell": {"a": 10.997, "b": 9.182, "c": 5.803, "beta": 113.76}, "sites": [["Ag", "4e", 0, 0.1055, 0.25], ["V", "8f", 0.212, 0.4111, 0.2328], ["O", "8f", 0.1191, 0.0839, 0.6338], ["O", "8f", 0.1525, 0.4936, 0.9319], ["O", "8f", 0.1607, 0.2426, 0.2067]], "relaxed_in": "r²SCAN", "starting_structure": "a calculated one from the Alexandria database"}, "ground_state": {"method": "r²SCAN", "program": "dft", "energy_above_hull_meV_per_atom": 59, "band_gap_eV": 0.49, "magnetic_order": "antiferromagnetic"}, "notes_on_the_results": {"notes": ["With 2% less and more volume (steps of 0.02 in ln V), and the shape and atoms relaxed, in the same magnetic order, the pressure changes by +0.63 and −0.58 GPa, which is a bulk modulus of 30.3 GPa. Each 1% of volume changes a by −0.16%, b by 0.80% and c by 0.22%, and the angles too.", "The r²SCAN gap changes by −16 meV when squeezed and by +23 meV when stretched, so dE/d ln V is 0.97 eV and dE/dP is −32.1 meV per GPa.", "The least direct gap changes by +1 meV when squeezed and by +4 meV when stretched, so its dE/d ln V is 0.07 eV and its dE/dP is −2.2 meV per GPa. The two sides differ, so that slope is rough.", "The integral of the spin density's size, which is 0.09 μB per atom, changes by +0.31% when squeezed and by −0.19% when stretched, so d ln m/d ln V is −0.13.", "In this method a strain lowers the structure's energy, so it is mechanically unstable, and these results are for it with its symmetry kept.", "A slope of under 1 eV in the volume is within the method's error, so even its sign is unsure.", "The remaining notes are on the crystal's structure and ground state.", "Another structure of this formula, one built by analogy with a form of CuV₂O₆, in space group P-1, lies 42 meV per atom below the crystal.", "Without a U, the gap in r²SCAN of a compound with moments on an open d shell can be several times too narrow."]}, "run_times": {"this_property": ["r²SCAN relaxation in a fixed cell, 7 runs (18 atoms, 144 k-points, spin-polarised): from 19 s (2 steps) to 3.1 min (6 steps) on 16 vCPUs, summing to 9.2 min.", "r²SCAN single point with band energies, 3 runs (18 atoms, 144 k-points, bands at 60 k-points, spin-polarised): 15 to 41 s each on 16 vCPUs, summing to 85 s.", "Together these used 2.8 vCPU-hours."]}}